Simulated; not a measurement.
{"formula": "OsP2", "space_group": "Pnnm", "property": "the band gap in LAK, TASK, mTASK or HLE17, semilocal stand-ins for a hybrid", "method": {"name": "a meta-GGA made for gaps, starting from the crystal as relaxed in r²SCAN", "program": "VASP 6.6.1", "settings": {"functional": "HLE17"}, "run_in": "HLE17", "in_general": "Each meta-GGA is self-consistent on the ground state's structure and magnetic order, without spin–orbit coupling. In our tests against measured gaps, mean errors for s–p semiconductors and wide-gap insulators were: TASK +0.1 and −0.5 eV, mTASK +0.4 and +0.5, LAK −0.2 and −2.4, HLE17 −0.3 and −1.7, and r²SCAN −0.6 and −2.5. All were low for oxides with empty d shells, and TASK averaged −0.7 in oxides and fluorides. VASP gives the levels, and our own scripts find the band edges. Any check in GPAW calls Libxc through a wrapper of our own for LAK and HLE17, and makes some of its PAW files afresh.", "caveats": ["HLE17's authors scaled its exchange and correlation empirically, partly to match semiconductors' measured band gaps, and this crystal may have been among those used."]}, "values": {"band_gap_in_HLE17_in_eV": 0.81, "excess_of_the_least_direct_gap_over_the_band_gap_in_HLE17_in_eV": 0.32}, "structure": {"cell": {"a": 5.101, "b": 5.909, "c": 2.943}, "sites": [["Os", "2a", 0, 0, 0], ["P", "4g", 0.1633, 0.3729, 0]], "relaxed_in": "r²SCAN", "starting_structure": "a measured one from the Crystallography Open Database"}, "notes_on_the_results": {"notes": ["Band gap in HLE17, by VASP, on the structure that r²SCAN gave: 0.81 eV, indirect, from a point near k = (0.48, 0.5, 0.15) to a point near k = (0, 0, 0.18). The least direct gap is 1.14 eV, at a point near k = (0, 0.25, 0.2). Here k is in the reciprocal axes of the conventional cell.", "Band gap in r²SCAN itself, by our DFT code in the ground state: 0.90 eV, indirect, from a point near k = (0, 0.37, 0.19) to a point near k = (0, 0, 0.15)."]}, "run_times": {"this_calculation": ["VASP, HLE17 ground state and band-edge search (6 atoms, 192 k-points): 2.8 min on 16 vCPUs (AMD EPYC)."]}}